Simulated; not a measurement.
{"formula": "Ti2RhPd5", "space_group": "Pbam", "property": "optical response and colour of a metal", "method": {"name": "r²SCAN", "program": "dft", "known_error": "In our tests on 21 metals, its reflectance near 633 nm missed the measured one by 4 percentage points in the median, but by 19 to 28 in copper, TiN and AuAl₂, and in an earlier test by 38 in VN."}, "notes": ["The spectrum is that of independent particles, without local fields or spin–orbit coupling. The free electrons' damping isn't calculated, but taken as 0.1 eV. The transitions between bands are smeared by 0.1 eV, and their lifetimes, which would smooth peaks and dips, are left out.", "A reflectance is a flat surface's at normal incidence, and the colour is that of its mirror reflection in daylight. They and ε are means over polarisations. The film is free-standing and has that mean ε, and the sunlight is AM1.5G. The sphere is far smaller than the wavelength, and a value for a range is a mean over photon energy. The dip is the lowest clear local minimum from 390 to 750 nm, and its place is only rough.", "The lowest plasmon is taken as the first energy at which ε₁ rises through zero with an ε₂ under 2, or under 5 if that zero is sharp. The strongest peak of energy loss can lie far higher. Over 8 eV ε₁ often grazes zero, so the plasmon can be many eV wide, and another zero could have counted. Its energy hasn't been tested against measurement."], "values": {"unscreened_plasma_energy_of_free_electrons_eV": 3.36, "least_unscreened_plasma_energy_over_polarisations_eV": 3.19, "polarisation_of_plasmon_and_onset": "along a", "lowest_plasmon_eV": 9.21, "interband_onset_eV": null, "reflectance_percent": {"450 nm": 62, "550 nm": 67, "633 nm": 66, "650 nm": 66}, "permittivity_at_633_nm": {"ε1": 4.1, "ε2": 51}, "dip_in_reflectance": {"wavelength_nm": 470, "reflectance_percent": 60}, "interband_ε2": {"0.5 eV": 16, "0.75 eV": 13, "1 eV": 24, "1.25 eV": 41, "1.5 eV": 49, "2 eV": 50, "3 eV": 28, "5 eV": 6.5}, "colour_CIELAB": {"L*": 85, "a*": 0, "b*": 3, "C*": 4}, "sunlight_absorbed_by_an_opaque_piece_percent": 38, "daylight_through_a_10_nm_film_percent": 9, "width_of_hyperbolic_range_eV": 0.0, "absorption_of_a_small_sphere_in_water_um2_per_um3": {"400 to 700 nm": 7.7, "700 to 1350 nm": 1.9}, "mean_interband_ε2_from_800_to_2500_nm": 29}, "structure": {"cell": {"a": 5.514, "b": 11.024, "c": 3.848}, "sites": [["Ti", "4g", 0.2344, 0.1194, 0], ["Rh", "2b", 0, 0, 0.5], ["Pd", "2d", 0, 0.5, 0.5], ["Pd", "4g", 0.2464, 0.3745, 0], ["Pd", "4h", 0.0087, 0.7494, 0.5]], "relaxed_in": "r²SCAN", "starting_structure": "a calculated one from the Alexandria database"}, "ground_state": {"method": "r²SCAN", "program": "dft", "energy_above_hull_meV_per_atom": 5, "magnetic_order": "none"}, "notes_on_the_results": {"notes": ["The free electrons' plasma energy is 3.36 eV (3.6 along a, 3.2 along b and 3.3 along c). The plasmon is given for light polarised along a, where the crystal conducts best. That polarisation's ε₁ first rises through zero at 0.56 eV, but with an ε₂ of 20 that is too damped to count as a plasmon. The lowest zero that is sharp, or has little loss, is the plasmon at 9.21 eV.", "Up to 8 eV, the mean ε₂ of the transitions between bands has a local peak of 52 at 1.8 eV. For light polarised along a, the ε₂ of the transitions between bands is already over 1 at 0.3 eV, the lowest energy that is looked at, so no onset is given. A clear window, in which it stays under 1 just above the plasmon, is looked for only where the plasmon lies under 5 eV.", "The absorption of a small sphere of it in water has no strong, clear peak between 0.5 and 5 eV, but rises to 78 μm² per μm³ by 5 eV. The sphere's plasmon needs ε₁ near −3.5 and a small ε₂.", "From 1.99 eV to 2.05 eV, ε₁ is negative for one polarisation and positive for another. But to count as hyperbolic it has to be larger in size than ε₂ in both, and no such range is 0.05 eV wide. Within that stretch it comes nearest at 2.03 eV, where ε is −1.8 + 46i along a, −1.0 + 48i along b and 2.3 + 53i along c."]}, "run_times": {"this_property": ["r²SCAN single point with independent-particle optics (16 atoms, 252 k-points, 126-point k-mesh for the optics, 284 bands, k·p interpolation between the k-points): 11 min on 4 vCPUs (Intel Xeon)."]}}